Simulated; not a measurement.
{"formula": "Ca2CuAl4Ge2", "space_group": "I4/mmm", "property": "relaxed structure and formation energy", "method": {"name": "r²SCAN", "program": "dft", "known_error": "On alloys and other crystals with few anions or none in our tests, it missed measured formation enthalpies by 0.05 eV per atom and volumes by 1.5% on average. Its competing phases and elements may have used any of our builds. Put on one zero, their energies agreed within 0.13 meV per atom in nine of ten, but about one magnetic run in fifty ended in another state."}, "notes": ["A learned potential took the relaxation's first steps, and DFT finished it. No distortion of lower symmetry was looked for, except any that an order of spins or orbitals brings, so the crystal may be unstable against one.", "The hull is built from a list of measured and predicted phases of these elements, in the same method. Most of those were relaxed by a learned potential and then loosely by DFT, which in a few left the potential's cell as it was.", "In our tests the cohesive energies of 22 transition metals missed by 0.4 eV per atom on average, and a compound carries its elements' errors in proportion.", "The states at the Fermi level are averaged over about 0.1 eV.", "The formation energy is relative to fcc Ca, fcc Cu, fcc Al and diamond Ge.", "Our list of phases has no other structure of this formula, so none was compared."], "values": {"formation_energy_eV_per_atom": -0.431, "energy_above_hull_meV_per_atom": 29, "cohesive_energy_eV_per_atom": 3.79, "band_gap_eV": 0.0, "states_at_fermi_level_per_eV_per_atom": 0.31, "unenhanced_sommerfeld_coefficient_mJ_per_K2_per_mol_of_atoms": 0.72, "density_g_per_cm3": 3.77, "volume_Å3_per_atom": 19.43, "magnetic_order": "none", "dimensions_of_bonding": 3, "is_polar": false, "nearest_neighbours_Å": {"Cu–Al": 2.49, "Al–Ge": 2.7, "Ca–Ge": 3.06}, "neighbours": {"Ca": "5 Ge (4 at 3.06 and 1 at 3.13 Å), 4 Al at 3.17 Å, 1 Cu at 3.70 Å and 4 Ca at 3.86 Å", "Cu": "8 Al at 2.49 Å [cube]", "Al": "2 Cu at 2.49 Å, 5 Al (1 at 2.67 and 4 at 2.98 Å), 2 Ge at 2.70 Å and 2 Ca at 3.17 Å", "Ge": "4 Al at 2.70 Å and 5 Ca (4 at 3.06 and 1 at 3.13 Å)"}, "lowest_mixture_of_other_formulas": [{"formula": "CaCu2Al5", "space_group": "Immm", "share_of_atoms": 0.405, "formation_energy_eV_per_atom": -0.323, "structure_is_from": "Alexandria"}, {"formula": "Ca3Al2Ge3", "space_group": "Pnma", "share_of_atoms": 0.314, "formation_energy_eV_per_atom": -0.628, "structure_is_from": "the Materials Project"}, {"formula": "CaAl2Ge2", "space_group": "P-3m1", "share_of_atoms": 0.261, "formation_energy_eV_per_atom": -0.481, "structure_is_from": "the Materials Project"}, {"formula": "CaCu6Al5", "space_group": "Fddd", "share_of_atoms": 0.02, "formation_energy_eV_per_atom": -0.342, "structure_is_by_analogy": true}], "energy_above_that_mixture_meV_per_atom": 29}, "structure": {"cell": {"a": 4.214, "c": 19.692}, "sites": [["Ca", "4e", 0, 0, 0.1878], ["Cu", "2a", 0, 0, 0], ["Al", "8g", 0, 0.5, 0.0678], ["Ge", "4e", 0, 0, 0.3466]], "relaxed_in": "r²SCAN", "before_relaxation": {"source": "a calculated one, made by putting other elements into a structure from the Materials Project or the Crystallography Open Database and relaxing it with the learned potential PET-OMat", "space_group": "I4/mmm", "cell": {"a": 4.242, "c": 19.863}, "sites": [["Ca", "4e", 0, 0, 0.1876], ["Cu", "2a", 0, 0, 0], ["Al", "8g", 0, 0.5, 0.0679], ["Ge", "4e", 0, 0, 0.3475]]}}, "notes_on_the_results": {"notes": ["No lower state came from starting with parallel or opposed spins. The first, coarse run had moments, which died in the relaxation."]}, "run_times": {"relaxation_and_ground_state": ["The learned potential PET-MAD, first guess at the structure, which DFT may not use (9 atoms): 10 s on 4 vCPUs (Intel Xeon).", "r²SCAN single point, 9 runs: from 7 s (9 atoms, 243 k-points, light settings) to 28 s (18 atoms, 100 k-points, spin-polarised, light settings) on 4 vCPUs (AMD EPYC), summing to 2.3 min.", "r²SCAN single point, 2 runs (18 atoms, 100 k-points, spin-polarised, light settings): 13 to 14 s each on 16 vCPUs (AMD EPYC).", "r²SCAN relaxation, 2 runs (9 atoms, 243 k-points, spin-polarised, 4 steps): 10 to 12 s each on 16 vCPUs (AMD EPYC).", "r²SCAN single point with band energies (9 atoms, 256 k-points, bands at 119 k-points): 19 s on 4 vCPUs (AMD EPYC).", "Together these used 24 vCPU-minutes."]}}